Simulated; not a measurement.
{"formula": "Cs3Zn(NO3)I4", "space_group": "Pnma", "property": "refractive index and optical absorption", "method": {"name": "r²SCAN+rVV10 by independent particles, moved to HSE06's gap, without excitons, local fields, phonons or spin–orbit coupling", "program": "dft", "known_error": "In our tests on 54 crystals with direct gaps over 1.2 eV, it missed the refractive index measured below the gap by 3% on average, while Abbe numbers were about a quarter too high, and absorption near the edge was often only half the measured."}, "notes": ["If p, d or f levels of I form a band edge, spin–orbit coupling mixes them, which can brighten a weak or forbidden transition, though not one that parity forbids, and can shrink the spread between polarisations.", "The nitrate ion also absorbs light near 4.1 eV, by an excitation within the ion, which a band gap leaves out (in water at 303 nm: Holliman et al., 2017, Sci. Rep. 7, 11105).", "The remaining notes are on the crystal's structure and ground state.", "The gap in r²SCAN+rVV10 is typically 20 to 30% too narrow, by our tests.", "With spin–orbit coupling a gap in r²SCAN+rVV10 is usually too narrow, so it needn't be nearer the real one than the gap without."], "caution": "Some of these results are doubtful; see the notes after them.", "values": {"refractive_index_at_long_wavelengths": 1.8, "electronic_permittivity": 3.23, "refractive_index_at_589_nm": 1.84, "refractive_index_at_589_nm_by_polarisation": {"along a": 1.84, "along b": 1.86, "along c": 1.81}, "birefringence_at_long_wavelengths": 0.051, "birefringence_at_589_nm": 0.055, "abbe_number": 28, "onset_of_direct_absorption_at_1_per_μm_eV": 4.57, "onset_above_band_gap_eV": 0.1, "onset_of_direct_absorption_at_10_per_μm_eV": 5.24, "direct_absorption_at_589_nm_per_μm": 0, "efficiency_of_an_ideal_solar_cell_0.5_μm_thick_by_direct_absorption_percent": 0.0}, "structure": {"cell": {"a": 9.959, "b": 11.514, "c": 14.065}, "sites": [["Cs", "4c", 0.0704, 0.25, 0.053], ["Cs", "8d", 0.0982, 0.0099, 0.3191], ["Zn", "4c", 0.1723, 0.25, 0.5978], ["N", "4c", 0.321, 0.25, 0.2726], ["I", "4c", 0.1228, 0.25, 0.7799], ["I", "4c", 0.4534, 0.25, 0.0063], ["I", "8d", 0.2011, 0.5588, 0.0561], ["O", "4c", 0.2013, 0.25, 0.2443], ["O", "8d", 0.1202, 0.6554, 0.7874]], "relaxed_in": "r²SCAN+rVV10", "starting_structure": "a calculated one from the Materials Project"}, "ground_state": {"method": "r²SCAN+rVV10", "program": "dft", "energy_above_hull_meV_per_atom": 37, "magnetic_order": "none"}, "notes_on_the_results": {"notes": ["Every transition is moved up by 0.84 eV, which makes the least direct gap 4.48 eV, as in HSE06. That is also its band gap, to within 0.02 eV.", "The transition across r²SCAN+rVV10's least direct gap, at Γ, is forbidden or nearly so: its Kane energy 2|p|²/m is under 0.01 eV. The first transition at that point whose mean Kane energy is 1 eV or more lies 0.37 eV higher.", "Some polarisation reaches 1 per μm at 4.53 eV, and at 4.68 eV all of them do, a spread of 0.15 eV. By axis, it is first reached at 4.53 eV along a, 4.68 eV along b and 4.68 eV along c. In between, the strongest absorption falls back to 1.3 per μm, at 4.68 eV.", "Up to 11 eV, the mean ε₂, smoothed by 0.1 eV, has peaks of 1.6 at 5.5 eV, 6.0 at 7.0 eV and 5.2 at 8.3 eV.", "Spin–orbit coupling, which is left out, narrows the least direct gap by 0.29 eV, and may move the onsets by as much.", "The onsets share the error of HSE06's gap. In our tests on crystals other than halides to which it gave 4 to 6 eV, HSE06 missed 14 measured band gaps by 0.4 eV on average, nearly always too narrow, and 28 edges of absorption by as much, either way.", "The remaining notes are on the crystal's structure and ground state.", "The ground state's band edges weren't searched for again with spin–orbit coupling, so its gap with that may be too wide."]}, "run_times": {"this_property": ["HSE06 single point with band energies (48 atoms, 4 k-points, bands at 6 k-points): 86 s on 32 vCPUs (Intel Xeon).", "r²SCAN+rVV10 single point with independent-particle optics (48 atoms, 18 k-points, 535 bands, k·p interpolation between the k-points): 3.3 min on 16 vCPUs (Intel Xeon).", "r²SCAN+rVV10 single point with independent-particle optics (48 atoms, 18 k-points, 1 k-point for the optics, 129 empty bands): 3.8 min on 16 vCPUs (Intel Xeon).", "Together these used 2.7 vCPU-hours."]}}